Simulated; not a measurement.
{"series": "The ions of HfMeFₙ, in the gas", "what_changes": "the number of F ligands, n", "about": "These values are gathered from the members' own records, and the series may have further members that aren't given here. A pair of members is compared in the methods that have both. The methods disagree on it if two put it in opposite orders, each by more than any stated margin, and it's otherwise too close to tell if one is within that margin. Signs are counted likewise. A percentage is null where the mean size is within the margin. Agreement between methods doesn't show that they're right.", "quantities": [{"quantity": "the vertical ionisation energy, in eV", "methods_and_checks": ["Single points in PySCF, in a triple-zeta basis with diffuse functions (quadruple zeta for CCSD(T)), on ωB97X-D3(BJ) structures, with a shared spin–orbit shift and, unless the value is vertical, zero-point energy. A member may never have been made. The check that follows covers only the members that are marked as within it. On 24 measured vertical ionisation energies of transition metals' compounds (d⁰ and d¹⁰ halides and oxides, metallocenes and two carbonyls), ωB97M-V is off by a mean of 0.22 eV (2.3%), which passes the limit of 5% that was set beforehand, as do its trends."], "members": [{"member": "HfMe", "note": "In ωB97M-V, HfMe⁺ at the neutral's structure is a mixture of spins (⟨S²⟩ is 0.38, against 0.00 for a pure singlet), and no energy is corrected for that.", "ωB97M-V": 6.43, "PBE0-D3(BJ)": 6.39, "r²SCAN-D4": 6.35, "B2GP-PLYP-D3(BJ)": 6.41, "CCSD(T)": 6.51}, {"member": "HfMeF", "ωB97M-V": 7.21, "PBE0-D3(BJ)": 6.99, "r²SCAN-D4": 7.04, "B2GP-PLYP-D3(BJ)": 7.11, "CCSD(T)": 7.31}, {"member": "HfMeF2", "ωB97M-V": 7.68, "PBE0-D3(BJ)": 7.77, "r²SCAN-D4": 7.83, "B2GP-PLYP-D3(BJ)": 7.72, "CCSD(T)": 7.7}, {"member": "HfMeF3", "ωB97M-V": 11.02, "PBE0-D3(BJ)": 10.9, "r²SCAN-D4": 10.75, "B2GP-PLYP-D3(BJ)": 10.91, "CCSD(T)": 10.96}], "agreement": {"margin": 0.05, "all methods": {"on_each_member's_sign": {"agree": 4, "disagree": 0}, "on_each_pair's_order": {"agree": 6, "disagree": 0}}, "PBE0-D3(BJ) against ωB97M-V": {"on_each_member's_sign": {"agree": 4, "disagree": 0}, "on_each_pair's_order": {"agree": 6, "disagree": 0}, "mean_difference": -0.0725, "mean_absolute_difference_as_percent_of_the_mean_size": 1.5, "mean_absolute_difference_in_changes_between_members_as_percent_of_their_mean_size": 7.1}, "r²SCAN-D4 against ωB97M-V": {"on_each_member's_sign": {"agree": 4, "disagree": 0}, "on_each_pair's_order": {"agree": 6, "disagree": 0}, "mean_difference": -0.0925, "mean_absolute_difference_as_percent_of_the_mean_size": 2.1, "mean_absolute_difference_in_changes_between_members_as_percent_of_their_mean_size": 9.5}, "B2GP-PLYP-D3(BJ) against ωB97M-V": {"on_each_member's_sign": {"agree": 4, "disagree": 0}, "on_each_pair's_order": {"agree": 6, "disagree": 0}, "mean_difference": -0.0475, "mean_absolute_difference_as_percent_of_the_mean_size": 0.8, "mean_absolute_difference_in_changes_between_members_as_percent_of_their_mean_size": 3.7}, "CCSD(T) against ωB97M-V": {"on_each_member's_sign": {"agree": 4, "disagree": 0}, "on_each_pair's_order": {"agree": 6, "disagree": 0}, "mean_difference": 0.035, "mean_absolute_difference_as_percent_of_the_mean_size": 0.8, "mean_absolute_difference_in_changes_between_members_as_percent_of_their_mean_size": 3.8}}}, {"quantity": "the adiabatic ionisation energy, in eV", "methods_and_checks": ["Single points in PySCF, in a triple-zeta basis with diffuse functions (quadruple zeta for CCSD(T)), on ωB97X-D3(BJ) structures, with a shared spin–orbit shift and, unless the value is vertical, zero-point energy. A member may never have been made. Each ion has the lowest form that any start reached. Other isomers weren't searched for, and may lie lower. The check that follows covers only the members that are marked as within it. On 23 measured adiabatic ionisation energies of transition metals' compounds (small oxides, carbonyls, Cp compounds and three monofluorides), ωB97M-V is off by a mean of 0.22 eV (2.9%), which passes the limit of 5% that was set beforehand, as do its trends."], "members": [{"member": "HfMe", "note": "In ωB97M-V, HfMe⁺ is a mixture of spins (⟨S²⟩ is 0.33, against 0.00 for a pure singlet), and no energy is corrected for that.", "ωB97M-V": 6.37, "PBE0-D3(BJ)": 6.34, "r²SCAN-D4": 6.3, "B2GP-PLYP-D3(BJ)": 6.37, "CCSD(T)": 6.47}, {"member": "HfMeF", "ωB97M-V": 7.0, "PBE0-D3(BJ)": 6.75, "r²SCAN-D4": 6.76, "B2GP-PLYP-D3(BJ)": 6.9, "CCSD(T)": 7.13}, {"member": "HfMeF2", "ωB97M-V": 7.26, "PBE0-D3(BJ)": 7.28, "r²SCAN-D4": 7.28, "B2GP-PLYP-D3(BJ)": 7.3, "CCSD(T)": 7.32}, {"member": "HfMeF3", "ωB97M-V": 10.04, "PBE0-D3(BJ)": 9.93, "r²SCAN-D4": 9.82, "B2GP-PLYP-D3(BJ)": 9.95, "CCSD(T)": 10.0}], "agreement": {"margin": 0.05, "all methods": {"on_each_member's_sign": {"agree": 4, "disagree": 0}, "on_each_pair's_order": {"agree": 6, "disagree": 0}}, "PBE0-D3(BJ) against ωB97M-V": {"on_each_member's_sign": {"agree": 4, "disagree": 0}, "on_each_pair's_order": {"agree": 6, "disagree": 0}, "mean_difference": -0.0925, "mean_absolute_difference_as_percent_of_the_mean_size": 1.3, "mean_absolute_difference_in_changes_between_members_as_percent_of_their_mean_size": 7.9}, "r²SCAN-D4 against ωB97M-V": {"on_each_member's_sign": {"agree": 4, "disagree": 0}, "on_each_pair's_order": {"agree": 6, "disagree": 0}, "mean_difference": -0.127, "mean_absolute_difference_as_percent_of_the_mean_size": 1.8, "mean_absolute_difference_in_changes_between_members_as_percent_of_their_mean_size": 8.3}, "B2GP-PLYP-D3(BJ) against ωB97M-V": {"on_each_member's_sign": {"agree": 4, "disagree": 0}, "on_each_pair's_order": {"agree": 6, "disagree": 0}, "mean_difference": -0.0375, "mean_absolute_difference_as_percent_of_the_mean_size": 0.7, "mean_absolute_difference_in_changes_between_members_as_percent_of_their_mean_size": 4.5}, "CCSD(T) against ωB97M-V": {"on_each_member's_sign": {"agree": 4, "disagree": 0}, "on_each_pair's_order": {"agree": 6, "disagree": 0}, "mean_difference": 0.0625, "mean_absolute_difference_as_percent_of_the_mean_size": 1.1, "mean_absolute_difference_in_changes_between_members_as_percent_of_their_mean_size": 4.9}}}, {"quantity": "the adiabatic electron affinity, in eV", "methods_and_checks": ["Single points in PySCF, in a triple-zeta basis with diffuse functions (quadruple zeta for CCSD(T)), on ωB97X-D3(BJ) structures, with a shared spin–orbit shift and, unless the value is vertical, zero-point energy. A member may never have been made. Each ion has the lowest form that any start reached. Other isomers weren't searched for, and may lie lower. The check that follows covers only the members that are marked as within it. On 36 measured adiabatic electron affinities of transition metals' compounds (mostly oxides and carbonyls, with only two halides), ωB97M-V is off by a mean of 0.20 eV (9.8%), which passes the limit of 12% that was set beforehand, as do its trends."], "members": [{"member": "HfMe", "note": "In ωB97M-V the anion lies above the neutral and a free electron, so it's at best metastable. HfMe⁻ holds its electron so weakly that more diffuse functions might bind it markedly more.", "ωB97M-V": -0.02, "PBE0-D3(BJ)": 0.21, "r²SCAN-D4": 0.29, "B2GP-PLYP-D3(BJ)": 0.03, "CCSD(T)": 0.12}, {"member": "HfMeF", "ωB97M-V": 0.51, "PBE0-D3(BJ)": 0.66, "r²SCAN-D4": 0.59, "B2GP-PLYP-D3(BJ)": 0.54, "CCSD(T)": 0.53}, {"member": "HfMeF2", "ωB97M-V": 0.9, "PBE0-D3(BJ)": 0.82, "r²SCAN-D4": 0.74, "B2GP-PLYP-D3(BJ)": 0.93, "CCSD(T)": 1.05}, {"member": "HfMeF3", "ωB97M-V": 0.07, "PBE0-D3(BJ)": 0.11, "r²SCAN-D4": 0.13, "B2GP-PLYP-D3(BJ)": 0.09, "CCSD(T)": 0.14}], "agreement": {"margin": 0.05, "all methods": {"on_each_member's_sign": {"agree": 3, "disagree": 0, "too_close_to_tell": 1}, "on_each_pair's_order": {"agree": 5, "disagree": 1}}, "PBE0-D3(BJ) against ωB97M-V": {"on_each_member's_sign": {"agree": 3, "disagree": 0, "too_close_to_tell": 1}, "on_each_pair's_order": {"agree": 5, "disagree": 1}, "mean_difference": 0.085, "mean_absolute_difference_as_percent_of_the_mean_size": 33.3, "mean_absolute_difference_in_changes_between_members_as_percent_of_their_mean_size": 32.5}, "r²SCAN-D4 against ωB97M-V": {"on_each_member's_sign": {"agree": 3, "disagree": 0, "too_close_to_tell": 1}, "on_each_pair's_order": {"agree": 5, "disagree": 1}, "mean_difference": 0.0725, "mean_absolute_difference_as_percent_of_the_mean_size": 40.7, "mean_absolute_difference_in_changes_between_members_as_percent_of_their_mean_size": 44.7}, "B2GP-PLYP-D3(BJ) against ωB97M-V": {"on_each_member's_sign": {"agree": 3, "disagree": 0, "too_close_to_tell": 1}, "on_each_pair's_order": {"agree": 6, "disagree": 0}, "mean_difference": 0.0325, "mean_absolute_difference_as_percent_of_the_mean_size": 8.7, "mean_absolute_difference_in_changes_between_members_as_percent_of_their_mean_size": 2.8}, "CCSD(T) against ωB97M-V": {"on_each_member's_sign": {"agree": 3, "disagree": 0, "too_close_to_tell": 1}, "on_each_pair's_order": {"agree": 5, "disagree": 0, "too_close_to_tell": 1}, "mean_difference": 0.095, "mean_absolute_difference_as_percent_of_the_mean_size": 25.3, "mean_absolute_difference_in_changes_between_members_as_percent_of_their_mean_size": 14.4}}}, {"quantity": "the peak of the total cross section for ionisation by electrons, in Å²", "methods_and_checks": ["The binary-encounter-Bethe (BEB) model, on PySCF's Hartree–Fock orbitals with its threshold moved to DFT's ionisation energy, or on G₀W₀'s levels from ωB97X-D3(BJ). Both have core potentials beyond Ne. On 1 measured peak cross section of a transition metal's compound, BEB on Hartree–Fock's levels is off by 0.30 Å² (2.0%), but that is too few to judge."], "members": [{"member": "HfMe", "BEB on Hartree–Fock's levels": 10.1, "BEB on G₀W₀'s levels": 10.8}, {"member": "HfMeF", "BEB on Hartree–Fock's levels": 8.99, "BEB on G₀W₀'s levels": 10.0}, {"member": "HfMeF2", "BEB on Hartree–Fock's levels": 8.77, "BEB on G₀W₀'s levels": 10.1}, {"member": "HfMeF3", "BEB on Hartree–Fock's levels": 8.84, "BEB on G₀W₀'s levels": 10.3}], "agreement": {"BEB on G₀W₀'s levels against BEB on Hartree–Fock's levels": {"on_each_member's_sign": {"agree": 4, "disagree": 0}, "on_each_pair's_order": {"agree": 4, "disagree": 2}, "mean_difference": 1.13, "mean_absolute_difference_as_percent_of_the_mean_size": 12.3, "mean_absolute_difference_in_changes_between_members_as_percent_of_their_mean_size": 62.8}}}, {"quantity": "the mean static electronic polarisability, in Å³", "methods_and_checks": ["ωB97M-V without its VV10 term, in PySCF, with all electrons in x2c-TZVPPall and diffuse functions. The polarisability is the electronic part alone, from the dipole in small static fields. The check that follows covers only the members that are marked as within it. On 16 measured polarisabilities (of hydrides, halides, three metallocenes and OsO4), ωB97M-V is off by a mean of 0.31 Å³ (3.6%), which passes the limit of 6% that was set beforehand, as do its trends."], "members": [{"member": "HfMe", "ωB97M-V": 15.6}, {"member": "HfMeF", "ωB97M-V": 12.8}, {"member": "HfMeF2", "ωB97M-V": 9.2}, {"member": "HfMeF3", "ωB97M-V": 7.41}]}]}